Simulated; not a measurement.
{"series": "Ni on B's site in BAs, at each charge, as a scatterer of heat", "what_changes": "the charge", "about": "These values are gathered from the members' own records, and the series may have further members that aren't given here. A pair of members is compared in the methods that have both. The methods disagree on it if two put it in opposite orders, each by more than any stated margin, and it's otherwise too close to tell if one is within that margin. Signs are counted likewise. A percentage is null where the mean size is within the margin. Agreement between methods doesn't show that they're right.", "quantities": [{"quantity": "the thermal resistivity that 1e20 defects per cm³ add at 300 K, in m K/kW", "methods_and_checks": ["Each value is from VASP's force constants in that method, our T-matrix for one defect, and phono3py's Boltzmann equation, with our own sum over the three lowest branches. HSE06 and PBEsol take part of their force constants from r²SCAN, so the three aren't independent. Scattering by free carriers is left out, and for dopants that give them the measured added resistivity is typically four times r²SCAN's. For other impurities r²SCAN's is typically off by a factor of 1.6, either way. Both missed our pass mark of 1.5. Defects nearly always lower the conductivity, so the tally of signs says little here."], "members": [{"member": "a charge of +1", "note": "It's rough in r²SCAN, for a reason that its own record gives.", "r²SCAN": 11.4}, {"member": "a charge of −1", "note": "It's rough in HSE06, for a reason that its own record gives.", "r²SCAN": 11.0, "HSE06": 12.8, "PBEsol": 11.0}]}, {"quantity": "the fall in the conductivity, as a mean over directions, at 300 K with 1e20 defects per cm³, in per cent", "methods_and_checks": ["Each value is from VASP's force constants in that method, our T-matrix for one defect, and phono3py's Boltzmann equation, with our own sum over the three lowest branches. HSE06 and PBEsol take part of their force constants from r²SCAN, so the three aren't independent. Scattering by free carriers is left out, and for dopants that give them the measured added resistivity is typically four times r²SCAN's. For other impurities r²SCAN's is typically off by a factor of 1.6, either way. Both missed our pass mark of 1.5. Defects nearly always lower the conductivity, so the tally of signs says little here."], "members": [{"member": "a charge of +1", "note": "It's rough in r²SCAN, for a reason that its own record gives.", "r²SCAN": 94.3}, {"member": "a charge of −1", "note": "It's rough in HSE06, for a reason that its own record gives.", "r²SCAN": 94.1, "HSE06": 95.4, "PBEsol": 93.2}]}, {"quantity": "the guest's mean stiffness against being moved alone, as a change in per cent from that of the atom that it replaces", "methods_and_checks": ["Each value is from VASP's force constants in that method, our T-matrix for one defect, and phono3py's Boltzmann equation, with our own sum over the three lowest branches. HSE06 and PBEsol take part of their force constants from r²SCAN, so the three aren't independent. Scattering by free carriers is left out, and for dopants that give them the measured added resistivity is typically four times r²SCAN's. For other impurities r²SCAN's is typically off by a factor of 1.6, either way. Both missed our pass mark of 1.5."], "members": [{"member": "a charge of +1", "note": "It's rough in r²SCAN, for a reason that its own record gives.", "r²SCAN": -4.0}, {"member": "a charge of −1", "note": "It's rough in HSE06, for a reason that its own record gives.", "r²SCAN": -6.0, "HSE06": -12.0, "PBEsol": -6.0}]}]}